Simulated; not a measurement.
{"material": "amorphous B₃₇Si₃₅Al₂₈ oxide", "family": "silicate glasses and oxynitrides", "design": {"base": "Al", "second": "B", "second_percent": 37, "third": "Si", "third_percent": 35, "fourth": null, "fourth_percent": 0, "nitrogen": 0}, "nominal_atomic_percent": {"Al": 10.47, "B": 13.83, "O": 62.62, "Si": 13.08}, "method": "One cell of this glass, which learned potentials quenched from the melt and DFT then relaxed. One cell's values scatter about the glass's. Springs kept the hot anions from pairing. So fast a quench leaves more disorder than a real glass has, and the composition may really crystallise or unmix. VASP then calculated the cells in r²SCAN+rVV10 at one k-point, without spin. A cell counts as relaxed if no force is over 0.15 eV/Å. A learned potential proposes how the ions follow a strain or a field, and directions in which it slides are pinned. That can leave one cell's modulus a fifth too high. The moduli are Voigt's averages, an upper bound. Neighbours are counted within 1.32 times the cation's usual distance to its three nearest anions, and their means are over the cations. The mean bond length averages each kind of bond's median. The formation energy is from the elements' crystals and molecules, whose runs had their own cutoff and k-meshes, with no correction. The electrons' responses are plain r²SCAN's. The spectrum is of independent electrons on a finer mesh, with the empty bands raised by HSE06's shift. Tauc's line is fitted where α is 30,000 to 200,000 per cm, and no gap is given where it ends well below the cells' lowest transitions. The index is at 633 nm, from ε∞ in a finite field, with that spectrum's dispersion.", "check_against_measurements": {"summary": "Against measurements on dense films and bulk glasses of oxides and oxynitrides, this method's mean error, and its root-mean-square error in a change, were: density 1% low and 5% (45 cases); Young's modulus 18% low and 21% (29 cases); index 1% high and 3% (34 cases); dielectric constant κ 3% low and 37% (76 cases); Tauc gap 13% low and 23% (31 cases, and 1 with no value). Over amorphous materials of all sorts, they were 1% high and 2% for 50 bond lengths, and 1% high and 13% for 53 coordination numbers. No formation energy or thermal conductivity was compared.", "properties": {"density": {"bar": "met", "least_change_taken_as_resolved": "12%"}, "Young's modulus": {"bar": "missed, with an error in a change of 21% (23% among films), against a bar of 11% and 64% for predicting no change", "least_change_taken_as_resolved": "26%"}, "refractive index": {"bar": "missed, with an error in a change of 4.1% among films, against a bar of 3.5% and 19% for predicting no change", "least_change_taken_as_resolved": "7%"}, "dielectric constant κ": {"bar": "missed, with an error in a change of 37% (45% among films), against a bar of 15% and 90% for predicting no change", "least_change_taken_as_resolved": "57%"}, "Tauc gap": {"bar": "missed, with an error in a change of 23%, against a bar of 9% and 39% for predicting no change", "least_change_taken_as_resolved": "26%"}, "mean bond length": {"bar": "missed, with an error in a change of 2.7% among films, against a bar of 2% and 22% for predicting no change", "least_change_taken_as_resolved": "4%"}, "mean coordination number": {"bar": "missed, with an error in a change of 13% (15% among films), against a bar of 10% and 69% for predicting no change", "least_change_taken_as_resolved": "17%"}}}, "atoms_in_the_cell": {"Al": 10, "B": 14, "O": 62, "Si": 13}, "density_g_per_cm3": 2.206, "youngs_modulus_gpa": 52.71, "mean_coordination": 3.811, "mean_bond_length_angstrom": 1.601, "formation_energy_ev_per_atom": -2.859, "static_dielectric_constant": 4.464, "refractive_index": 1.487, "tauc_gap_ev": 7.441, "bulk_modulus_gpa": 32.693, "shear_modulus_gpa": 21.405, "electronic_dielectric_constant": 2.187, "hse06_gap_between_levels_at_gamma_ev": 6.865, "failures": [], "structure_from_the_learned_potential": {"cubic_cell_side_angstrom": 11.033, "positions_angstrom": {"Al": [[9.59, 8.169, 8.476], [8.647, 10.253, 6.524], [0.784, 5.545, 1.276], [9.232, 3.621, 0.287], [0.172, 6.227, 4.0], [5.365, 3.576, 4.017], [9.182, 5.445, 6.587], [2.414, 3.892, 2.665], [10.018, 2.103, 6.813], [7.955, 1.053, 4.616]], "B": [[7.829, 3.513, 3.807], [5.926, 2.358, 8.893], [2.83, 4.472, 10.928], [2.394, 4.474, 8.33], [10.031, 10.314, 0.429], [4.768, 1.613, 10.953], [6.949, 9.386, 4.069], [4.677, 5.008, 1.465], [7.079, 9.258, 8.611], [5.78, 8.876, 1.808], [7.048, 5.227, 2.083], [9.815, 8.073, 5.672], [9.283, 2.203, 2.577], [1.039, 9.466, 1.324]], "O": [[10.858, 7.818, 9.546], [2.395, 8.068, 9.021], [5.868, 5.655, 1.515], [6.649, 3.316, 8.254], [7.95, 8.418, 9.398], [1.508, 9.228, 0.072], [7.961, 5.6, 5.295], [6.485, 8.508, 0.697], [5.539, 2.507, 10.217], [4.449, 8.62, 1.843], [6.113, 9.856, 9.326], [2.44, 2.209, 2.924], [10.586, 1.394, 8.258], [7.932, 6.365, 2.693], [3.52, 8.733, 4.296], [4.936, 1.949, 3.71], [4.374, 0.418, 10.408], [7.34, 10.442, 4.847], [8.333, 5.566, 8.188], [8.811, 7.27, 0.41], [10.295, 5.027, 0.483], [10.797, 9.934, 1.497], [8.926, 1.071, 3.192], [4.161, 4.43, 2.642], [3.693, 10.907, 2.743], [8.07, 4.8, 1.132], [9.695, 7.335, 6.864], [9.65, 2.301, 1.292], [1.244, 7.385, 4.674], [2.206, 8.899, 6.544], [4.939, 4.486, 5.386], [7.221, 2.679, 4.687], [3.826, 10.179, 8.118], [7.344, 9.394, 7.325], [1.553, 6.644, 0.177], [6.416, 9.567, 2.829], [9.719, 9.944, 8.098], [2.324, 4.355, 5.315], [8.731, 3.325, 9.744], [10.785, 5.196, 5.553], [1.183, 4.414, 7.663], [9.8, 9.372, 5.566], [9.65, 7.298, 4.49], [9.083, 3.446, 3.305], [6.826, 4.264, 3.152], [4.412, 1.937, 1.176], [3.55, 4.692, 7.639], [2.404, 4.249, 9.667], [7.145, 8.102, 4.558], [8.853, 0.938, 6.153], [5.586, 1.195, 8.224], [1.805, 9.162, 2.403], [0.305, 2.642, 5.831], [1.209, 5.099, 3.016], [1.255, 10.413, 8.476], [3.503, 6.675, 5.896], [1.955, 4.144, 0.916], [10.556, 10.981, 10.412], [8.7, 9.938, 0.407], [9.08, 3.594, 7.083], [10.494, 6.528, 2.303], [4.061, 4.958, 0.245]], "Si": [[1.301, 7.874, 10.221], [10.817, 10.975, 8.821], [8.06, 6.816, 4.279], [7.954, 8.564, 0.073], [0.897, 4.093, 6.069], [8.132, 3.976, 8.424], [3.836, 1.458, 2.656], [3.634, 5.075, 6.049], [2.418, 9.381, 8.053], [4.936, 10.927, 8.975], [9.227, 6.061, 1.372], [3.353, 9.352, 2.821], [2.59, 7.899, 5.338]]}}, "structure_relaxed_by_dft": {"cubic_cell_side_angstrom": 11.021, "positions_angstrom": {"Al": [[9.585, 8.128, 8.462], [8.652, 10.23, 6.505], [0.791, 5.532, 1.282], [9.252, 3.621, 0.279], [0.178, 6.225, 3.991], [5.382, 3.562, 4.02], [9.192, 5.438, 6.567], [2.421, 3.892, 2.686], [9.999, 2.096, 6.791], [7.911, 1.051, 4.622]], "B": [[7.836, 3.532, 3.827], [5.922, 2.388, 8.898], [2.815, 4.472, 10.922], [2.371, 4.459, 8.325], [9.983, 10.323, 0.432], [4.766, 1.624, 10.955], [6.928, 9.363, 4.061], [4.673, 5.011, 1.461], [7.084, 9.229, 8.576], [5.746, 8.849, 1.792], [7.045, 5.223, 2.073], [9.834, 8.068, 5.645], [9.272, 2.209, 2.584], [0.992, 9.465, 1.345]], "O": [[10.863, 7.777, 9.52], [2.42, 8.072, 9.041], [5.866, 5.66, 1.507], [6.645, 3.354, 8.266], [7.948, 8.394, 9.379], [1.454, 9.21, 0.091], [7.972, 5.574, 5.268], [6.456, 8.487, 0.678], [5.523, 2.533, 10.22], [4.409, 8.599, 1.826], [6.134, 9.861, 9.288], [2.444, 2.21, 2.956], [10.578, 1.381, 8.225], [7.931, 6.361, 2.68], [3.511, 8.708, 4.287], [4.958, 1.936, 3.703], [4.403, 0.415, 10.41], [7.318, 10.423, 4.835], [8.362, 5.579, 8.176], [8.814, 7.286, 0.41], [10.3, 5.034, 0.46], [10.739, 9.947, 1.514], [8.869, 1.085, 3.189], [4.165, 4.43, 2.645], [3.693, 10.89, 2.745], [8.076, 4.794, 1.12], [9.707, 7.324, 6.837], [9.663, 2.313, 1.304], [1.225, 7.385, 4.695], [2.212, 8.89, 6.554], [4.95, 4.479, 5.387], [7.215, 2.698, 4.703], [3.826, 10.191, 8.118], [7.361, 9.344, 7.288], [1.57, 6.629, 0.191], [6.382, 9.52, 2.826], [9.716, 9.91, 8.084], [2.333, 4.333, 5.308], [8.755, 3.319, 9.723], [10.78, 5.187, 5.531], [1.163, 4.393, 7.643], [9.806, 9.367, 5.534], [9.648, 7.286, 4.464], [9.093, 3.461, 3.326], [6.827, 4.258, 3.14], [4.385, 1.945, 1.184], [3.533, 4.677, 7.64], [2.36, 4.254, 9.667], [7.139, 8.079, 4.557], [8.832, 0.929, 6.143], [5.588, 1.222, 8.222], [1.774, 9.178, 2.421], [0.291, 2.63, 5.799], [1.22, 5.103, 3.027], [1.255, 10.395, 8.489], [3.492, 6.659, 5.898], [1.957, 4.13, 0.937], [10.514, 10.981, 10.398], [8.649, 9.944, 0.396], [9.073, 3.593, 7.067], [10.494, 6.509, 2.297], [4.051, 4.955, 0.242]], "Si": [[1.306, 7.857, 10.221], [10.799, 10.956, 8.811], [8.061, 6.806, 4.267], [7.925, 8.558, 0.06], [0.894, 4.076, 6.048], [8.139, 3.987, 8.418], [3.832, 1.453, 2.666], [3.639, 5.061, 6.051], [2.427, 9.375, 8.061], [4.951, 10.931, 8.965], [9.227, 6.063, 1.354], [3.329, 9.34, 2.818], [2.584, 7.891, 5.344]]}}, "run_times": ["melt and quench on the learned potential PET-MAD-S 1.6 (with VASP's single points, to correct its pressure), 5 runs (99 atoms): 6,099 to 6,509 s each on 4 vCPUs (AMD EPYC).", "r²SCAN+rVV10 relaxation in VASP, 6 runs (99 atoms): 337 to 682 s each on 16 vCPUs (AMD EPYC).", "r²SCAN response to a field in VASP, 4 runs (99 atoms): 739 to 1,536 s each on 16 vCPUs (AMD EPYC, Intel Xeon).", "r²SCAN response to a field in VASP (again, by damped steps, as the Born charges had missed their sum rule), 2 runs (99 atoms): 1,937 to 1,941 s each on 16 vCPUs (AMD EPYC).", "r²SCAN+rVV10 force constants in VASP, 4 runs (99 atoms): 357 to 694 s each on 16 vCPUs (AMD EPYC).", "r²SCAN+rVV10 elastic constants in VASP, 6 runs (99 atoms): 830 to 1,402 s each on 16 vCPUs (AMD EPYC).", "HSE06 levels in VASP, 4 runs (99 atoms): 103 to 206 s each on 16 vCPUs (AMD EPYC).", "r²SCAN optical spectrum in VASP, 4 runs (99 atoms): 322 to 597 s each on 16 vCPUs (AMD EPYC, Intel Xeon).", "melt and quench on the learned potential PET-MAD-S 1.6 (99 atoms): 7,493 s on 4 vCPUs (AMD EPYC)."]}